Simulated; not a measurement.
{"formula": "AgScZrS4", "space_group": "Imma", "property": "lattice thermal conductivity", "of": {"temperature_K": 300}, "method": {"name": "the phonons' Boltzmann equation with three-phonon, four-phonon and isotope scattering, and wave-like tunnelling between branches, on forces from r²SCAN", "program": "The DFT code, phono3py 4.13 and FourPhonon 1.3, with our own scripts for the force constants", "known_error": "In our test of r²SCAN near 300 K on 44 crystals that are bonded in three dimensions, it lay typically 13% above single crystals' measured values and 50% above polycrystals', and one in ten was off by a factor of 2."}, "notes": ["The crystal is taken as perfectly ordered, and any mixing of its elements on one kind of site, as in a solid solution, would usually lower the conductivity, and greatly if their masses differ widely.", "The conductivity is a mean over directions, for the perfect lattice as it is at 0 K, whether or not that survives to this temperature.", "The force constants were fitted to the forces in 100 randomly displaced supercells, with Born charges found by perturbation theory with r²SCAN.", "The strongest bonds set the cubic forces' share, which says little of a loosely held atom.", "The carriers' medians are weighted by the heat that each mode carries, and that of the free path needn't be the product of the other two. These medians follow whichever modes still carry the heat, so more scattering can raise them.", "Branches are counted from the lowest at each wavevector.", "The phonons' mesh has 490 wavevectors, and a listed mode's share of the heat is that of all its equivalent wavevectors together. The modes nearest Γ also stand for the longer waves that the mesh misses, so their shares, and those of the lowest frequencies, depend on the mesh.", "Tunnelling between branches is in the conductivity, and is left out of the shares of the heat and of the medians.", "An element's sites are numbered in the order in which the structure lists them.", "Wavevectors q are in the reciprocal axes of the conventional cell.", "The remaining notes are on the crystal's structure and ground state.", "r²SCAN puts Cu's and Ag's filled d levels too high, so such a compound's gap is typically 0.6 to 1.1 eV too narrow, and can close."], "structure": {"cell": {"a": 7.589, "b": 7.593, "c": 10.738}, "sites": [["Ag", "4e", 0, 0.25, 0.6203], ["Sc", "4a", 0, 0, 0], ["Zr", "4c", 0.25, 0.25, 0.25], ["S", "8h", 0, 0.019, 0.2426], ["S", "8i", 0.2299, 0.25, 0.0121]], "relaxed_in": "r²SCAN", "starting_structure": "a calculated one from the Alexandria database"}, "values": {"conductivity_W_per_m_K": 2.3, "conductivity_by_axis_W_per_m_K": {"a": 2.5, "b": 2.2, "c": 2.1}, "isotopically_pure_conductivity_W_per_m_K": 2.3, "conductivity_in_100_nm_grains_W_per_m_K": 1.6, "conductivity_by_axis_within_one_100_nm_grain_W_per_m_K": {"a": 1.8, "b": 1.6, "c": 1.4}, "frequency_below_which_heat_is_carried_in_100_nm_grains_cm-1": {"50%": 46, "90%": 185}, "percent_of_heat_by_the_lowest_three_branches_in_100_nm_grains": 61, "lattice_thermal_diffusivity_mm2_per_s": 1.3, "isochoric_heat_capacity_MJ_per_m3_K": 1.71, "heat_carriers": {"median_free_path_nm": 33, "median_speed_km_per_s": 2.1, "median_lifetime_ps": 14, "percent_of_heat_capacity_that_carries_half_the_heat": 0.64}, "frequency_below_which_heat_is_carried_cm-1": {"50%": 39, "90%": 141}, "percent_of_heat_by_frequency_cm-1": {"0 to 25": 27, "25 to 50": 41, "50 to 75": 7, "75 to 100": 7, "100 to 125": 6, "125 to 150": 4, "150 to 175": 1, "175 to 200": 2, "200 to 225": 2, "over 225": 4}, "percent_of_heat_by_branch": {"1": 24, "2": 32, "3": 18, "4": 1, "5": 1, "6": 1, "7 to 42": 25}, "modes_that_carry_the_most_heat": [{"branch": 2, "at": "q = (1/7, 0, 0)", "equivalent_wavevectors": 2, "frequency_cm-1": 18, "speed_km_per_s": 2.8, "lifetime_ps": 88, "percent_of_heat": 3.5}, {"branch": 1, "at": "q = (0, 0, 1/5)", "equivalent_wavevectors": 2, "frequency_cm-1": 17, "speed_km_per_s": 2.6, "lifetime_ps": 89, "percent_of_heat": 2.9}, {"branch": 2, "at": "q = (0, 1/7, 0)", "equivalent_wavevectors": 2, "frequency_cm-1": 18, "speed_km_per_s": 2.7, "lifetime_ps": 79, "percent_of_heat": 2.9}, {"branch": 2, "at": "q = (0, 0, 1/5)", "equivalent_wavevectors": 2, "frequency_cm-1": 17, "speed_km_per_s": 2.6, "lifetime_ps": 85, "percent_of_heat": 2.9}, {"branch": 3, "at": "q = (0, 0, 1/5)", "equivalent_wavevectors": 2, "frequency_cm-1": 30, "speed_km_per_s": 4.7, "lifetime_ps": 26, "percent_of_heat": 2.9}, {"branch": 3, "at": "q = (0, 1/7, 0)", "equivalent_wavevectors": 2, "frequency_cm-1": 32, "speed_km_per_s": 4.7, "lifetime_ps": 25, "percent_of_heat": 2.7}, {"branch": 3, "at": "q = (1/7, 0, 0)", "equivalent_wavevectors": 2, "frequency_cm-1": 34, "speed_km_per_s": 5.0, "lifetime_ps": 21, "percent_of_heat": 2.6}, {"branch": 2, "at": "q = (1/7, 1/7, 1/5)", "equivalent_wavevectors": 8, "frequency_cm-1": 30, "speed_km_per_s": 2.5, "lifetime_ps": 26, "percent_of_heat": 2.4}], "heat_capacity_weighted_anharmonic_linewidth_percent_of_frequency": 2.8, "cubic_forces_at_classical_thermal_displacements_percent_of_harmonic": 21, "four_phonon_percent_of_heat_carrying_phonons_scattering": 10, "tunnelling_percent_of_conductivity": 11}, "ground_state": {"method": "r²SCAN", "program": "dft", "energy_above_hull_meV_per_atom": 0, "magnetic_order": "none"}, "notes_on_the_results": {"notes": ["The conductivity would be 10% higher without four-phonon scattering, and unchanged in the relaxation-time approximation.", "Our own correction for the longest sound waves, which phono3py's mesh samples poorly, gives 15% of the conductivity.", "The grains' walls are taken to scatter every phonon. The conductivity in grains includes 0.24 W/(m K) of tunnelling, which was calculated again with the walls' scattering added to the modes' widths. The values by axis within one grain include tunnelling.", "Tunnelling isn't calculated again for the mean values without four-phonon scattering and with one isotope of each element, but is held at 0.24 W/(m K).", "By the fitted force constants, the lowest optical mode at Γ is 64 cm⁻¹, with 72% of its kinetic energy on Zr and 20% on S (13% on S1); and the lowest mode of the waves that double the cell, at q = (0, 1/2, 1/2), is 37 cm⁻¹, moving the atoms mostly along a, with 40% of its kinetic energy on Zr, 28% on Ag and 27% on S (18% on S1). Under 40 cm⁻¹ the fit can be off by tens of cm⁻¹, and can hide a weak instability. A mode can be low because its atoms are heavy, so these shares needn't show which atom is held most loosely.", "A separate calculation of its harmonic spectrum, by frozen waves, found no imaginary mode at its own wavevectors."]}, "run_times": {"this_property": ["Drawing of randomly displaced supercells: 2 s on 4 vCPUs (AMD EPYC).", "r²SCAN single point, 104 runs: from 9 s (42 atoms, 9 k-points) to 27 s (70 atoms, 12 k-points) on 16 vCPUs (AMD EPYC), summing to 30 min.", "r²SCAN DFPT permittivity and Born charges with their ground state (14 atoms, 4×4×4 k-mesh, 6×6×6 k-mesh for the density and further k-points of its own for the field's response): 78 s on 16 vCPUs (AMD EPYC).", "phono3py and FourPhonon, phonon Boltzmann transport with three-phonon scattering and randomly sampled four-phonon processes, after a fit of force constants to given forces (14 atoms, 490 three-phonon q-points): 3.0 min on 16 vCPUs (Intel Xeon).", "Together these used 9.1 vCPU-hours."]}}